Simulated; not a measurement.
{"formula": "NaSbS2", "space_group": "C2/m", "property": "Mössbauer parameters", "of": {"nucleus": "121Sb"}, "method": {"name": "r²SCAN", "program": "dft", "known_error": "In our tests its isomer shifts missed 16 measured ones by 0.5 mm/s on average, and its quadrupole couplings missed 83 measured ones of various elements, three of them Sb's, by 10% in the median."}, "notes": ["The parameters are for atoms at rest. Velocities are for the γ ray of 37.13 keV. The coupling is eQVzz, for the ground level's tabulated quadrupole moment Q of −543 mb (Stone, IAEA, INDC(NDS)-0833, 2021).", "The isomer shift is against InSb, from the density at the nucleus by a straight line that is fitted to the measured shifts of 16 sites. In our tests that line put InSb itself at +0.47 mm/s, and not at zero. How well it ranks similar crystals hasn't been tested.", "Spin–orbit coupling is left out, which can move the gradients at and beside Sb. In our tests it moved some heavy elements' by next to nothing, and Bi's in Bi₂Se₃ by over half.", "The remaining notes are on the crystal's structure and ground state.", "A real form can lie above another if it is made at high pressure or temperature. DFT can also misrank two forms, as r²SCAN puts rutile above anatase, and hcp Co above bcc."], "caution": "The crystal's structure or ground state is in some doubt; see the notes after the results.", "structure": {"cell": {"a": 12.773, "b": 5.571, "c": 5.897, "beta": 116.07}, "sites": [["Na", "4i", 0.1268, 0, 0.374], ["Sb", "4i", 0.3668, 0, 0.084], ["S", "4i", 0.1371, 0, 0.8767], ["S", "4i", 0.3786, 0, 0.6862]], "relaxed_in": "r²SCAN", "starting_structure": "a calculated one from the Materials Project"}, "values": {"sites": {"Sb": {"isomer_shift_mm_per_s": -6.03, "quadrupole_coupling_mm_per_s": 10.67, "Vzz_1e21_V_per_m2": -24.3, "asymmetry": 0.07, "Vzz_axis": "towards a neighbouring S"}}}, "ground_state": {"method": "r²SCAN", "program": "dft", "energy_above_hull_meV_per_atom": 27, "magnetic_order": "none"}, "notes_on_the_results": {"notes": ["By Löwdin's projections, Sb's valence shell holds 1.84 s and 2.38 p electrons, of which the p orbital along the axis of Vzz holds 0.87 electrons, and the two across it 0.75 each on average. These counts move charge from anions to cations, so they compare only between sites with like neighbours, and to about 0.03 electron. In our tests an imbalance of under 0.2 electron followed the gradient poorly. In a few test crystals an s electron was worth about −19 mm/s of shift, and a p electron +1.", "The remaining notes are on the crystal's structure and ground state.", "The crystal lies 27 meV per atom above another structure of this formula, one from the Materials Project in space group C2/c.", "Without spin–orbit coupling, a narrow gap in r²SCAN of a compound of Sb, Te, Hg or Tl can be too wide as well as too narrow."]}, "run_times": {"this_property": ["r²SCAN single point with electric field gradients (8 atoms, 200 k-points): 9 s on 4 vCPUs (AMD EPYC).", "r²SCAN single point (8 atoms, 200 k-points): 18 s on 4 vCPUs (AMD EPYC).", "Together these used 1.8 vCPU-minutes."]}}